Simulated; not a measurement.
{"material": "amorphous Al₂₉Ti₂₇Zr₂₅Hf₁₉ oxide", "nominal_atomic_percent": {"Al": 10.16, "Hf": 6.65, "O": 64.97, "Ti": 9.46, "Zr": 8.76}, "how_its_cells_were_made": "The learned potential PET-MAD-S 1.6 cooled 6 melts of about 99 atoms (starting temperature 3600 to 4300 K) at 79 to 95 K/ps, with its pressure corrected to DFT's, to 45% of their starting temperature, and then to 300 K in a few ps. VASP, in r²SCAN+rVV10 without spin, then relaxed each glass's atoms and volume at 0 K. Springs kept the hot anions from pairing. So fast a quench leaves more disorder than a real glass has, and the composition may really crystallise or unmix.", "cell": "Number 3 of 6. One cell's values scatter about the glass's.", "atoms_in_the_cell": {"Al": 10, "Hf": 7, "O": 63, "Ti": 9, "Zr": 8}, "structure": {"method": "A learned potential's quench, last relaxed in r²SCAN+rVV10 by our DFT code.", "cubic_cell_side_angstrom": 10.424, "positions_angstrom": {"Al": [[6.27, 2.44, 0.69], [5.07, 6.44, 3.15], [0.91, 8.09, 0.86], [3.42, 6.89, 0.31], [6.7, 8.88, 3.3], [0.67, 0.87, 6.44], [9.7, 6.92, 6.52], [6.44, 6.96, 5.83], [8.3, 0.62, 8.27], [2.18, 6.29, 2.68]], "Hf": [[10.19, 9.42, 3.79], [2.91, 3.27, 2.32], [5.25, 10.03, 0.4], [9.6, 2.67, 2.22], [8.04, 1.35, 4.88], [8.59, 4.64, 4.85], [8.64, 10.11, 1.13]], "O": [[6.73, 10.29, 4.38], [5.96, 3.96, 10.15], [9.99, 0.71, 7.8], [7.68, 2.11, 8.99], [4.15, 8.44, 10.09], [3.49, 7.06, 3.67], [8.41, 5.59, 3.03], [5.35, 4.84, 3.8], [6.87, 0.76, 1.11], [1.7, 2.19, 6.01], [4.63, 2.87, 7.69], [6.24, 7.36, 4.08], [7.29, 0.71, 6.8], [8.95, 7.83, 7.96], [0.49, 6.87, 2.36], [5.04, 2.86, 1.97], [4.14, 0.58, 6.7], [8.22, 3.05, 6.06], [8.08, 6.4, 5.81], [9.58, 7.75, 0.41], [3.24, 0.07, 1.6], [1.26, 2.12, 2.35], [3.37, 4.01, 5.9], [2.01, 4.68, 3.51], [5.79, 9.81, 8.84], [10.29, 4.21, 8.92], [2.46, 2.89, 0.34], [5.46, 5.69, 6.49], [10.17, 5.22, 6.01], [4.27, 6.04, 9.32], [1.25, 9.37, 10.01], [7.52, 2.97, 3.64], [5.75, 2.26, 5.43], [0.32, 9.64, 1.8], [7.94, 3.12, 1.07], [1.8, 9.25, 4.0], [3.62, 7.73, 7.26], [6.47, 7.1, 8.92], [10.1, 3.49, 4.09], [7.08, 8.75, 0.52], [1.51, 9.81, 6.81], [8.97, 0.87, 2.96], [2.62, 4.14, 8.52], [9.89, 0.47, 5.19], [2.84, 5.26, 1.32], [6.05, 8.5, 6.6], [1.64, 6.72, 10.1], [10.18, 4.52, 1.1], [5.25, 9.08, 2.31], [4.88, 1.57, 10.17], [5.16, 6.4, 1.35], [3.73, 2.34, 3.99], [2.34, 1.12, 9.06], [8.75, 9.78, 9.44], [2.2, 6.06, 5.87], [8.4, 8.8, 2.82], [2.6, 7.89, 1.63], [0.83, 7.45, 7.39], [4.22, 9.4, 4.69], [7.45, 4.57, 8.11], [7.93, 5.91, 0.13], [9.94, 1.39, 0.54], [10.29, 7.98, 5.15]], "Ti": [[5.04, 8.23, 8.43], [9.33, 6.1, 1.64], [3.75, 2.22, 5.89], [5.46, 10.09, 5.87], [5.92, 5.72, 10.22], [5.62, 3.12, 3.7], [3.42, 9.16, 2.96], [8.05, 7.84, 9.64], [3.51, 2.4, 9.18]], "Zr": [[3.68, 5.55, 7.25], [8.51, 3.98, 9.68], [6.63, 2.94, 7.4], [1.5, 0.81, 0.59], [2.13, 8.1, 5.83], [1.36, 4.2, 5.34], [1.43, 4.72, 10.0], [0.24, 9.12, 8.34]]}}, "density": {"method": "The volume that VASP's r²SCAN+rVV10 gave after the learned potential's quench.", "known_error": "It was 4% from the measured density (root mean square) in 45 oxide glasses and dense films.", "g_per_cm3": 5.41}, "thermal_conductivity": {"method": "Calculated by the harmonic theory of Allen and Feldman, in r²SCAN+rVV10 without spin, by our plane-wave PAW DFT code. That relaxed the cell's atoms again at its volume, to 0.003 eV/Å, and found its force constants by perturbation theory, at 500 eV and Γ. They were interpolated to 4×4×4 wavevectors, with the long-ranged forces of the Born charges. A mode's diffusivity sums its couplings to the others by the heat flux, and we gave that sum's delta function a Gaussian's standard deviation of 1.3 meV, which is four spacings of the lower half of the modes. The modes have Bose–Einstein statistics, and the structure is frozen at every temperature. Anharmonicity, the long free paths of sound waves, any electrons' heat and a film's interfaces are left out.", "known_error": "It usually reads low, and it failed its check on films. For about 55 bulk oxide glasses at room temperature, it gave a median 0.8 of the measured value, and 0.65 to 1.1 for eight in ten. About a quarter of those were measured as diffusivities, which we multiplied by our own heat capacities. For 19 oxide and nitride films the median was 0.8 too, but that range was 0.5 to 1.6, and it predicted the changes between one laboratory's films no better than assuming none. In–Zn and In–Ga–Zn oxides read 0.45 to 0.75, and no oxide of Hf or Zr could be checked. Other temperatures are nearly unchecked, and the cold values can be much lower still, as Si₃N₄'s was at 100 K.", "at_300_k_w_per_m_k": 0.991, "along_x_y_and_z_at_300_k_w_per_m_k": [1.07, 0.893, 1.01], "by_temperature_w_per_m_k": {"100 K": 0.434, "150 K": 0.635, "200 K": 0.79, "250 K": 0.906, "300 K": 0.991, "400 K": 1.1, "500 K": 1.16, "600 K": 1.2}}, "dielectric_response": {"method": "Perturbation theory in r²SCAN+rVV10 by our DFT code, on a shifted 2×2×2 mesh, with the ions' part from the harmonic modes at Γ. One soft mode can dominate that part in a cell.", "known_error": "These weren't themselves checked against measurements. In 356 oxide cells both constants were a median 2% above those of a method in VASP, whose static constant erred by about 25% against measured oxides. That one was 1.6 to 1.8 times too high for five of nine films with much La or Zr, and only 0.4 to 0.6 of the four highest measured constants, those of Nb₂O₅, SrTa₂O₆, LaLuO₃ and a bismuth borate.", "electronic_dielectric_constant": 4.28, "static_dielectric_constant": 16.5, "mean_born_charges_e": {"Al": 3.15, "Hf": 4.91, "O": -2.33, "Ti": 4.6, "Zr": 4.93}}, "run_times": ["r²SCAN+rVV10 relaxation, perturbation theory with a field and Allen–Feldman sums in our DFT code (97 atoms): 471 s on 16 vCPUs (AMD EPYC)."]}